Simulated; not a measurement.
{"formula": "Ca(OH)2", "space_group": "P-3m1", "property": "electric field gradients and quadrupole couplings", "method": {"name": "r²SCAN+rVV10", "program": "dft", "known_error": "In our tests on 74 crystals, 83 quadrupole couplings of various elements lay typically 10% from the measured ones, and within 25% four times in five, though small ones can be far off."}, "notes": ["The gradients are for atoms at rest. Vzz is the tensor's principal value of largest size. A coupling is the size of eQVzz/h, for the isotope's tabulated quadrupole moment Q (Stone, IAEA, INDC(NDS)-0833, 2021).", "Our tests had no ²H. Where water or a CH₃, NH₃ or NH₄ group turns, a measured coupling is an average, and can be far smaller.", "The remaining notes are on the crystal's structure and ground state.", "The gap in r²SCAN+rVV10 is typically 20 to 30% too narrow, by our tests."], "values": {"sites": {"Ca": {"Vzz_1e21_V_per_m2": 2.3, "asymmetry": 0.0, "isotope": "43Ca", "quadrupole_coupling_size_MHz": 2.27, "highest_NQR_line_MHz": 0.487}, "O": {"Vzz_1e21_V_per_m2": 12.8, "asymmetry": 0.0, "Vzz_axis": "along c (towards a neighbouring H)", "isotope": "17O", "quadrupole_coupling_size_MHz": 7.9, "highest_NQR_line_MHz": 2.37}, "H": {"Vzz_1e21_V_per_m2": 4.47, "asymmetry": 0.0, "isotope": "2H", "quadrupole_coupling_size_MHz": 0.309, "highest_NQR_line_MHz": 0.232}}}, "structure": {"cell": {"a": 3.568, "c": 4.761}, "sites": [["Ca", "1a", 0, 0, 0], ["O", "2d", "1/3", "2/3", 0.2403], ["H", "2d", "1/3", "2/3", 0.4426]], "relaxed_in": "r²SCAN+rVV10", "starting_structure": "a measured one from the Crystallography Open Database"}, "measured": ["The measured quadrupole coupling of its Ca atoms is 2.56 MHz, for ⁴³Ca, by solid-state nuclear magnetic resonance, on a powder (Widdifield et al., Physical Chemistry Chemical Physics, 2014)."], "ground_state": {"method": "r²SCAN+rVV10", "program": "dft", "energy_above_hull_meV_per_atom": 0, "magnetic_order": "none"}, "notes_on_the_results": {"notes": ["By Löwdin's projections, O's p orbital along the axis of Vzz holds 1.48 electrons, and the two across it 1.82 each on average. These counts move charge from anions to cations, so they compare only between sites with like neighbours, and to about 0.03 electron. In our tests such counts followed large changes of a gradient, but not always those of about 10%."]}, "run_times": {"this_property": ["r²SCAN+rVV10 single point with electric field gradients (5 atoms, 864 k-points): 4 s on 4 vCPUs (AMD EPYC).", "r²SCAN+rVV10 single point (5 atoms, 864 k-points): 6 s on 4 vCPUs (AMD EPYC).", "Together these used 40 vCPU-seconds."]}}